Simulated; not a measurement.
{"formula": "CsZnFe2Cl8", "space_group": "C2/m", "property": "a calculation that gave no result", "of": {"calculation": "a sum over the Fermi surface"}, "method": {"name": "a sum over the Fermi surface, for the crystal as relaxed in r²SCAN+U+rVV10 (U = 2.5 eV on Fe)", "program": "dft"}, "notes": ["The remaining notes are on the crystal's structure and ground state.", "r²SCAN+U+rVV10 can choose the wrong magnetic order, or give one to a crystal that really has none."], "caution": "The crystal's structure or ground state is in some doubt; see the notes after the results.", "structure": {"cell": {"a": 10.184, "b": 6.981, "c": 9.43, "beta": 101.82}, "sites": [["Cs", "2a", 0, 0, 0], ["Zn", "2c", 0, 0, 0.5], ["Fe", "4i", 0.3971, 0, 0.6995], ["Cl", "4i", 0.2356, 0, 0.494], ["Cl", "4i", 0.3267, 0, 0.9073], ["Cl", "8j", 0.0384, 0.2473, 0.6924]], "relaxed_in": "r²SCAN+U+rVV10 (U = 2.5 eV on Fe)", "starting_structure": "a calculated one from the Alexandria database"}, "ground_state": {"method": "r²SCAN+U+rVV10", "program": "dft", "energy_above_hull_meV_per_atom": 101, "magnetic_order": "ferromagnetic", "kind_of_order_is_decided_in_this_method": false}, "notes_on_the_results": {"notes": ["The sums over the Fermi surface didn't settle. Its pockets are too small for the densest k-meshes that were used.", "The remaining notes are on the crystal's structure and ground state.", "The magnetic order is undecided, since the lowest states are too close to rank with confidence.", "The ground state's Fermi level lies about 0.1 eV above a gap of about 1.2 eV, with 1 electron between them for every 12 atoms, and about 0.1 eV below a gap of about 1.4 eV, with 1 hole between them for every 12 atoms.", "The crystal comes out as a metal with its U, which suits insulators: a U favours moments, and an order of charges or orbitals that would open a gap can be missed."]}, "run_times": {"this_calculation": ["r²SCAN+U+rVV10 single point with band energies, 28 runs (12 atoms, 288 k-points, spin-polarised): from 14 s (bands at 73 k-points) to 5.3 min (bands at 681 k-points) on 16 vCPUs, summing to 35 min.", "BoltzTraP2, band interpolation and Boltzmann transport, 4 runs (12 atoms, 2 bands): from 2 s (73 irreducible k-points) to 6 s (1,397 irreducible k-points) on 4 vCPUs (Intel Xeon), summing to 12 s.", "BoltzTraP2, band interpolation and Boltzmann transport, 2 runs (12 atoms, 2 bands): 27 s (3,737 irreducible k-points) and 5.6 min (10,890 irreducible k-points) on 32 vCPUs (AMD EPYC).", "Together these used 13 vCPU-hours."]}}